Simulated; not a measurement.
{"series": "A free film of a compound in the phase monoclinic (P2₁/c) with (110) faces, 3 layers of cations thick, at its crystal's own lattice, bare", "what_changes": "the compound", "about": "These values are gathered from the members' own records, and the series may have further members that aren't given here. A pair of members is compared in the methods that have both. The methods disagree on it if two put it in opposite orders, each by more than any stated margin, and it's otherwise too close to tell if one is within that margin. Signs are counted likewise. A percentage is null where the mean size is within the margin. Agreement between methods doesn't show that they're right.", "quantities": [{"quantity": "the mean surface energy of its two faces, in J/m²", "methods_and_checks": ["Single points, in VASP unless another code is named, on r²SCAN+rVV10 structures that the learned potential PET-MAD searched, at 0 K with static nuclei. One-shot HSE06 is HSE06's energy and levels on r²SCAN+rVV10's orbitals, without self-consistency. r²SCAN+rVV10's bare surface energies, as means over Wulff shapes, against 17 measured on oxides, nearly all by calorimetry on powders: 28% off on average (our mark is 25%), and 7 are too large in size; the changes between them are 79% off (mark 50%), and 37 of 49 go the right way. This missed our marks. The measurements disagree too: monoclinic ZrO2 has 3.45 J/m² by its heat of solution (Radha et al., 2009), and 1.93 by that of adsorbing water (Drazin and Castro, 2015). r²SCAN+rVV10's shifts of the outer atoms, against 18 from diffraction on TiO2, Al2O3, MgO and ZnO: 64% off on average (our mark is 40%), and 12 are too large in size; 16 of 18 have the right sign. This missed our marks. A search with twice the effort, from another seed, found a lower form, by over 0.02 J/m², in 0 of 40 bare films that keep their phase. The largest gain was 0.00 J/m², or 0% of their mean surface energy. The records give the forms so found, but a film with no such start may have missed as much."], "members": [{"member": "HfO2", "note": "A film that we count as having left this phase is 0.15 J/m² lower in r²SCAN+rVV10. Any faces with which it leaves its phase are passed over, so its faces needn't be those that it has at other thicknesses. Its cut leaves two unlike faces.", "r²SCAN+rVV10": 2.22, "r²SCAN": 1.994, "PBEsol": 1.874, "LDA": 2.107, "one-shot HSE06": 1.855, "HSE06": 1.849}, {"member": "ZrO2", "note": "A film that we count as having left this phase is 0.13 J/m² lower in r²SCAN+rVV10. Any faces with which it leaves its phase are passed over, so its faces needn't be those that it has at other thicknesses. Its cut leaves two unlike faces.", "r²SCAN+rVV10": 2.009, "r²SCAN": 1.801, "PBEsol": 1.709, "LDA": 1.942, "one-shot HSE06": 1.704, "HSE06": 1.703}, {"member": "Hf0.5Zr0.5O2", "note": "A film that we count as having left this phase is 0.16 J/m² lower in r²SCAN+rVV10. Any faces with which it leaves its phase are passed over, so its faces needn't be those that it has at other thicknesses. Its cut leaves two unlike faces.", "r²SCAN+rVV10": 2.126, "r²SCAN": 1.91, "PBEsol": 1.8, "LDA": 2.031, "one-shot HSE06": 1.793, "HSE06": 1.789}], "agreement": {"margin": 0.02, "all methods": {"on_each_member's_sign": {"agree": 3, "disagree": 0}, "on_each_pair's_order": {"agree": 3, "disagree": 0}}, "r²SCAN against r²SCAN+rVV10": {"on_each_member's_sign": {"agree": 3, "disagree": 0}, "on_each_pair's_order": {"agree": 3, "disagree": 0}, "mean_difference": -0.217, "mean_absolute_difference_as_percent_of_the_mean_size": 10.2, "mean_absolute_difference_in_changes_between_members_as_percent_of_their_mean_size": 8.5}, "PBEsol against r²SCAN+rVV10": {"on_each_member's_sign": {"agree": 3, "disagree": 0}, "on_each_pair's_order": {"agree": 3, "disagree": 0}, "mean_difference": -0.324, "mean_absolute_difference_as_percent_of_the_mean_size": 15.3, "mean_absolute_difference_in_changes_between_members_as_percent_of_their_mean_size": 21.8}, "LDA against r²SCAN+rVV10": {"on_each_member's_sign": {"agree": 3, "disagree": 0}, "on_each_pair's_order": {"agree": 3, "disagree": 0}, "mean_difference": -0.0917, "mean_absolute_difference_as_percent_of_the_mean_size": 4.3, "mean_absolute_difference_in_changes_between_members_as_percent_of_their_mean_size": 21.8}, "one-shot HSE06 against r²SCAN+rVV10": {"on_each_member's_sign": {"agree": 3, "disagree": 0}, "on_each_pair's_order": {"agree": 3, "disagree": 0}, "mean_difference": -0.334, "mean_absolute_difference_as_percent_of_the_mean_size": 15.8, "mean_absolute_difference_in_changes_between_members_as_percent_of_their_mean_size": 28.4}, "HSE06 against r²SCAN+rVV10": {"on_each_member's_sign": {"agree": 3, "disagree": 0}, "on_each_pair's_order": {"agree": 3, "disagree": 0}, "mean_difference": -0.338, "mean_absolute_difference_as_percent_of_the_mean_size": 16.0, "mean_absolute_difference_in_changes_between_members_as_percent_of_their_mean_size": 30.8}}}, {"quantity": "the film's energy over the compound's usual crystal, in meV per cation", "methods_and_checks": ["Single points, in VASP unless another code is named, on r²SCAN+rVV10 structures that the learned potential PET-MAD searched, at 0 K with static nuclei. One-shot HSE06 is HSE06's energy and levels on r²SCAN+rVV10's orbitals, without self-consistency. r²SCAN+rVV10's bare surface energies, as means over Wulff shapes, against 17 measured on oxides, nearly all by calorimetry on powders: 28% off on average (our mark is 25%), and 7 are too large in size; the changes between them are 79% off (mark 50%), and 37 of 49 go the right way. This missed our marks. The measurements disagree too: monoclinic ZrO2 has 3.45 J/m² by its heat of solution (Radha et al., 2009), and 1.93 by that of adsorbing water (Drazin and Castro, 2015). r²SCAN+rVV10's shifts of the outer atoms, against 18 from diffraction on TiO2, Al2O3, MgO and ZnO: 64% off on average (our mark is 40%), and 12 are too large in size; 16 of 18 have the right sign. This missed our marks. A search with twice the effort, from another seed, found a lower form, by over 0.02 J/m², in 0 of 40 bare films that keep their phase. The largest gain was 0.00 J/m², or 0% of their mean surface energy. The records give the forms so found, but a film with no such start may have missed as much."], "members": [{"member": "HfO2", "note": "A film that we count as having left this phase is 0.15 J/m² lower in r²SCAN+rVV10. Any faces with which it leaves its phase are passed over, so its faces needn't be those that it has at other thicknesses. Its cut leaves two unlike faces.", "r²SCAN+rVV10": 1749.6, "r²SCAN": 1571.2, "PBEsol": 1476.3, "LDA": 1660.3, "one-shot HSE06": 1461.5, "HSE06": 1457.2}, {"member": "ZrO2", "note": "A film that we count as having left this phase is 0.13 J/m² lower in r²SCAN+rVV10. Any faces with which it leaves its phase are passed over, so its faces needn't be those that it has at other thicknesses. Its cut leaves two unlike faces.", "r²SCAN+rVV10": 1610.6, "r²SCAN": 1443.7, "PBEsol": 1370.4, "LDA": 1557.3, "one-shot HSE06": 1366.1, "HSE06": 1365.1}, {"member": "Hf0.5Zr0.5O2", "note": "A film that we count as having left this phase is 0.16 J/m² lower in r²SCAN+rVV10. Any faces with which it leaves its phase are passed over, so its faces needn't be those that it has at other thicknesses. Its cut leaves two unlike faces.", "r²SCAN+rVV10": 1689.7, "r²SCAN": 1517.9, "PBEsol": 1430.7, "LDA": 1614.5, "one-shot HSE06": 1424.7, "HSE06": 1422.1}], "agreement": {"margin": 3.0, "all methods": {"on_each_member's_sign": {"agree": 3, "disagree": 0}, "on_each_pair's_order": {"agree": 3, "disagree": 0}}, "r²SCAN against r²SCAN+rVV10": {"on_each_member's_sign": {"agree": 3, "disagree": 0}, "on_each_pair's_order": {"agree": 3, "disagree": 0}, "mean_difference": -172.0, "mean_absolute_difference_as_percent_of_the_mean_size": 10.2, "mean_absolute_difference_in_changes_between_members_as_percent_of_their_mean_size": 8.3}, "PBEsol against r²SCAN+rVV10": {"on_each_member's_sign": {"agree": 3, "disagree": 0}, "on_each_pair's_order": {"agree": 3, "disagree": 0}, "mean_difference": -257.0, "mean_absolute_difference_as_percent_of_the_mean_size": 15.3, "mean_absolute_difference_in_changes_between_members_as_percent_of_their_mean_size": 23.8}, "LDA against r²SCAN+rVV10": {"on_each_member's_sign": {"agree": 3, "disagree": 0}, "on_each_pair's_order": {"agree": 3, "disagree": 0}, "mean_difference": -72.6, "mean_absolute_difference_as_percent_of_the_mean_size": 4.3, "mean_absolute_difference_in_changes_between_members_as_percent_of_their_mean_size": 25.9}, "one-shot HSE06 against r²SCAN+rVV10": {"on_each_member's_sign": {"agree": 3, "disagree": 0}, "on_each_pair's_order": {"agree": 3, "disagree": 0}, "mean_difference": -266.0, "mean_absolute_difference_as_percent_of_the_mean_size": 15.8, "mean_absolute_difference_in_changes_between_members_as_percent_of_their_mean_size": 31.4}, "HSE06 against r²SCAN+rVV10": {"on_each_member's_sign": {"agree": 3, "disagree": 0}, "on_each_pair's_order": {"agree": 3, "disagree": 0}, "mean_difference": -268.0, "mean_absolute_difference_as_percent_of_the_mean_size": 16.0, "mean_absolute_difference_in_changes_between_members_as_percent_of_their_mean_size": 33.7}}}, {"quantity": "the film's gap, in eV", "methods_and_checks": ["Single points, in VASP unless another code is named, on r²SCAN+rVV10 structures that the learned potential PET-MAD searched, at 0 K with static nuclei. One-shot HSE06 is HSE06's energy and levels on r²SCAN+rVV10's orbitals, without self-consistency. The crystals' ionisation energies in HSE06, one-shot or self-consistent, against 9 from photoemission on oxides and GaN: 7% off on average (our mark is 10%), and 3 are too large in size; the changes between them are 71% off (mark 50%), and 24 of 27 go the right way. This missed our marks. A search with twice the effort, from another seed, found a lower form, by over 0.02 J/m², in 0 of 40 bare films that keep their phase. The largest gain was 0.00 J/m², or 0% of their mean surface energy. The records give the forms so found, but a film with no such start may have missed as much. One-shot gaps are wider than self-consistent ones by 10% in TiO2, 32% in CeO2, and within 5% of them in our other compounds that had both."], "members": [{"member": "HfO2", "note": "A film that we count as having left this phase is 0.15 J/m² lower in r²SCAN+rVV10. Any faces with which it leaves its phase are passed over, so its faces needn't be those that it has at other thicknesses. Its cut leaves two unlike faces.", "r²SCAN+rVV10": 3.55, "one-shot HSE06": 4.5, "HSE06": 4.38}, {"member": "ZrO2", "note": "A film that we count as having left this phase is 0.13 J/m² lower in r²SCAN+rVV10. Any faces with which it leaves its phase are passed over, so its faces needn't be those that it has at other thicknesses. Its cut leaves two unlike faces.", "r²SCAN+rVV10": 3.57, "one-shot HSE06": 4.66, "HSE06": 4.53}, {"member": "Hf0.5Zr0.5O2", "note": "A film that we count as having left this phase is 0.16 J/m² lower in r²SCAN+rVV10. Any faces with which it leaves its phase are passed over, so its faces needn't be those that it has at other thicknesses. Its cut leaves two unlike faces.", "r²SCAN+rVV10": 3.52, "one-shot HSE06": 4.53, "HSE06": 4.4}], "agreement": {"margin": 0.05, "all methods": {"on_each_member's_sign": {"agree": 3, "disagree": 0}, "on_each_pair's_order": {"agree": 0, "disagree": 0, "too_close_to_tell": 3}}, "one-shot HSE06 against r²SCAN+rVV10": {"on_each_member's_sign": {"agree": 3, "disagree": 0}, "on_each_pair's_order": {"agree": 0, "disagree": 0, "too_close_to_tell": 3}, "mean_difference": 1.02, "mean_absolute_difference_as_percent_of_the_mean_size": 28.7, "mean_absolute_difference_in_changes_between_members_as_percent_of_their_mean_size": null}, "HSE06 against r²SCAN+rVV10": {"on_each_member's_sign": {"agree": 3, "disagree": 0}, "on_each_pair's_order": {"agree": 0, "disagree": 0, "too_close_to_tell": 3}, "mean_difference": 0.89, "mean_absolute_difference_as_percent_of_the_mean_size": 25.1, "mean_absolute_difference_in_changes_between_members_as_percent_of_their_mean_size": null}}}, {"quantity": "the crystal's ionisation energy through the film's faces, as their mean, in eV", "methods_and_checks": ["Single points, in VASP unless another code is named, on r²SCAN+rVV10 structures that the learned potential PET-MAD searched, at 0 K with static nuclei. One-shot HSE06 is HSE06's energy and levels on r²SCAN+rVV10's orbitals, without self-consistency. The crystals' ionisation energies in HSE06, one-shot or self-consistent, against 9 from photoemission on oxides and GaN: 7% off on average (our mark is 10%), and 3 are too large in size; the changes between them are 71% off (mark 50%), and 24 of 27 go the right way. This missed our marks. A search with twice the effort, from another seed, found a lower form, by over 0.02 J/m², in 0 of 40 bare films that keep their phase. The largest gain was 0.00 J/m², or 0% of their mean surface energy. The records give the forms so found, but a film with no such start may have missed as much. One-shot gaps are wider than self-consistent ones by 10% in TiO2, 32% in CeO2, and within 5% of them in our other compounds that had both."], "members": [{"member": "HfO2", "note": "A film that we count as having left this phase is 0.15 J/m² lower in r²SCAN+rVV10. Any faces with which it leaves its phase are passed over, so its faces needn't be those that it has at other thicknesses. Its cut leaves two unlike faces.", "r²SCAN+rVV10": 6.07, "one-shot HSE06": 6.81, "HSE06": 6.74}, {"member": "ZrO2", "note": "A film that we count as having left this phase is 0.13 J/m² lower in r²SCAN+rVV10. Any faces with which it leaves its phase are passed over, so its faces needn't be those that it has at other thicknesses. Its cut leaves two unlike faces.", "r²SCAN+rVV10": 6.0, "one-shot HSE06": 6.74, "HSE06": 6.67}, {"member": "Hf0.5Zr0.5O2", "note": "A film that we count as having left this phase is 0.16 J/m² lower in r²SCAN+rVV10. Any faces with which it leaves its phase are passed over, so its faces needn't be those that it has at other thicknesses. Its cut leaves two unlike faces.", "r²SCAN+rVV10": 5.96, "one-shot HSE06": 6.69, "HSE06": 6.61}], "agreement": {"margin": 0.05, "all methods": {"on_each_member's_sign": {"agree": 3, "disagree": 0}, "on_each_pair's_order": {"agree": 2, "disagree": 0, "too_close_to_tell": 1}}, "one-shot HSE06 against r²SCAN+rVV10": {"on_each_member's_sign": {"agree": 3, "disagree": 0}, "on_each_pair's_order": {"agree": 2, "disagree": 0, "too_close_to_tell": 1}, "mean_difference": 0.737, "mean_absolute_difference_as_percent_of_the_mean_size": 12.3, "mean_absolute_difference_in_changes_between_members_as_percent_of_their_mean_size": 9.1}, "HSE06 against r²SCAN+rVV10": {"on_each_member's_sign": {"agree": 3, "disagree": 0}, "on_each_pair's_order": {"agree": 2, "disagree": 0, "too_close_to_tell": 1}, "mean_difference": 0.663, "mean_absolute_difference_as_percent_of_the_mean_size": 11.0, "mean_absolute_difference_in_changes_between_members_as_percent_of_their_mean_size": 18.2}}}, {"quantity": "the mean surface stress, in N/m", "methods_and_checks": ["Single points, in VASP unless another code is named, on r²SCAN+rVV10 structures that the learned potential PET-MAD searched, at 0 K with static nuclei. One-shot HSE06 is HSE06's energy and levels on r²SCAN+rVV10's orbitals, without self-consistency. It hasn't been checked against measurements. A search with twice the effort, from another seed, found a lower form, by over 0.02 J/m², in 0 of 40 bare films that keep their phase. The largest gain was 0.00 J/m², or 0% of their mean surface energy. The records give the forms so found, but a film with no such start may have missed as much."], "members": [{"member": "HfO2", "note": "A film that we count as having left this phase is 0.15 J/m² lower in r²SCAN+rVV10. Any faces with which it leaves its phase are passed over, so its faces needn't be those that it has at other thicknesses. Its cut leaves two unlike faces.", "r²SCAN+rVV10": 2.22}, {"member": "ZrO2", "note": "A film that we count as having left this phase is 0.13 J/m² lower in r²SCAN+rVV10. Any faces with which it leaves its phase are passed over, so its faces needn't be those that it has at other thicknesses. Its cut leaves two unlike faces.", "r²SCAN+rVV10": 2.04}, {"member": "Hf0.5Zr0.5O2", "note": "A film that we count as having left this phase is 0.16 J/m² lower in r²SCAN+rVV10. Any faces with which it leaves its phase are passed over, so its faces needn't be those that it has at other thicknesses. Its cut leaves two unlike faces.", "r²SCAN+rVV10": 2.14}]}]}